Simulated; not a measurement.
{"formula": "ScPd6Cu", "space_group": "P4/mmm", "property": "electric field gradients and quadrupole couplings", "method": {"name": "r²SCAN", "program": "our DFT code", "known_error": "In our tests on 74 crystals, 83 quadrupole couplings of various elements lay typically 10% from the measured ones, and within 25% four times in five, though small ones can be far off."}, "notes": ["The gradients are for atoms at rest. Vzz is the tensor's principal value of largest size. A coupling is the size of eQVzz/h, for the isotope's tabulated quadrupole moment Q (Stone, IAEA, INDC(NDS)-0833, 2021). A site's number counts its element's sites in the structure's order."], "caution": "Some of these results are doubtful; see the notes after them.", "values": {"sites": {"Sc": {"Vzz_1e21_V_per_m2": -0.44, "asymmetry": 0.0, "isotope": "45Sc", "quadrupole_coupling_size_MHz": 2.34, "highest_NQR_line_MHz": 0.502}, "Pd1": {"Vzz_1e21_V_per_m2": -9.93, "asymmetry": 0.0, "isotope": "105Pd", "quadrupole_coupling_size_MHz": 158, "highest_NQR_line_MHz": 47.5}, "Pd2": {"Vzz_1e21_V_per_m2": -0.05, "asymmetry": 0.0, "isotope": "105Pd", "quadrupole_coupling_size_MHz": 0.784, "highest_NQR_line_MHz": 0.235}, "Pd3": {"Vzz_1e21_V_per_m2": -3.92, "asymmetry": 0.23, "isotope": "105Pd", "quadrupole_coupling_size_MHz": 62.5, "highest_NQR_line_MHz": 18.6}, "Cu": {"Vzz_1e21_V_per_m2": -0.37, "asymmetry": 0.0, "Vzz_axis": "along c", "isotope": "63Cu", "quadrupole_coupling_size_MHz": 1.95, "highest_NQR_line_MHz": 0.975}}}, "structure": {"cell": {"a": 3.909, "c": 7.826}, "sites": [["Sc", "1a", 0, 0, 0], ["Pd", "1c", 0.5, 0.5, 0], ["Pd", "1d", 0.5, 0.5, 0.5], ["Pd", "4i", 0, 0.5, 0.2571], ["Cu", "1b", 0, 0, 0.5]], "relaxed_in": "r²SCAN", "starting_structure": "a calculated one from the Alexandria database"}, "ground_state": {"method": "r²SCAN", "program": "our DFT code", "energy_above_hull_meV_per_atom": 33, "magnetic_order": "none"}, "notes_on_the_results": {"notes": ["By Löwdin's projections, Cu's d orbitals hold 9.77 electrons, and dxy + dx²−y² − (dxz + dyz)/2 − dz² is −0.01, with z along the axis of Vzz. These counts move charge from anions to cations, so they compare only between sites with like neighbours, and to about 0.03 electron. A positive imbalance makes Vzz more positive, but uneven p orbitals, which aren't counted, often outweigh it.", "The gradient at Pd1, Pd2 and Pd3 is what is left of large parts that cancel. In our repeats of gradients over 0.3 × 10²¹ V/m² that passed our other checks, our DFT code's and VASP's sizes differed by over a quarter at 3 of 36 sites of Pd and 12 of 55 of Pt.", "At Sc, Pd1, Pd2 and Pd3, a coarser mesh of k-points may change the gradient by up to a quarter, or by 0.04 × 10²¹ V/m² where it is small."]}, "run_times": {"this_property": ["Our DFT code, r²SCAN single point with electric field gradients (8 atoms, 3,150 k-points): 11 s on 16 vCPUs (AMD EPYC).", "Our DFT code, r²SCAN single point with electric field gradients (8 atoms, 1,536 k-points): 52 s on 4 vCPUs (Intel Xeon).", "Our DFT code, r²SCAN single point (8 atoms, 810 k-points): 38 s on 4 vCPUs (Intel Xeon).", "Together these used 8.9 vCPU-minutes."]}}